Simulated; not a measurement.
{"material": "amorphous Ga₀.₇Ti₀.₃O₁N₀.₄₃ on monolayer MoS₂", "family": "amorphous insulators on monolayer channels", "design": {"channel": "MoS2", "host": "Ga", "guest": "Ti", "share": 0.3, "nitrogen": 0.3}, "what": "band alignment of amorphous Ga₀.₇Ti₀.₃O₁N₀.₄₃ and monolayer MoS₂, as the mean of 16 stacks", "method": "A stack is periodic, with one perfect trigonal prismatic sheet of 12 formula units between the two faces of a film of the insulator. The film was melted and quenched alone by the learned potential PET-MAD, with every mass set to 25 u, and four hydrogens on each face, which extra anions balance (two H₂O in an oxide). Restraints kept it within 21 Å, the anions apart, and each hydrogen on an anion near its face. That potential, with D3's dispersion, laid the sheet on the film and set the stack's height. Then r²SCAN+rVV10 relaxed its atoms for up to about eight steps at Γ, and r²SCAN at one other k-point lined up the sheet and the film's middle by the potentials at their atoms. The insulator's edges are medians over 6 cells of the glass alone, which PET-MAD quenched and r²SCAN relaxed. They are from PBE0 with 1/ε∞ of exact exchange, in one snapshot of PET-MAD's zero-point and 300 K vibrations. The sheet is cut from the 2H crystal, as r²SCAN+rVV10 relaxes that. Its edges are the free sheet's in HSE06, each moved as spin–orbit coupling moves r²SCAN's. The code is our DFT code, but for the crystal, the spin–orbit shifts and the glass's ε∞, which are VASP's. The optical permittivity is from r²SCAN in VASP.", "check_against_measurements": {"summary": "This method failed its check, against 20 barriers for holes by photoemission on MoS₂ and WS₂ of one or more layers. A change of insulator was 1.31 eV off (root mean square), where 0.5 was allowed and predicting no change gives 1.28. The values were 1.0 eV off, and the worst, one each of TiO₂ and ZnO, 2.5 eV. Three changes of channel on silica were 0.95 eV off, against 0.57. Six conduction edges by internal photoemission were from 0.4 eV too low to 1.4 eV too high. These figures are from before hydrogen was tethered to the anions in the melt. The channel's gap, which the barrier for electrons subtracts, is unchecked, as are the density, the permittivity and the bonds.", "properties": {}}, "caveats": ["The barriers rest on the dipoles of the film's faces, which the potential and the assumed amount of hydrogen set, and the standard errors leave that out. The potential feels no long-range field, and nothing keeps a film unpolarised. So a stack's barriers are for the film's middle, between faces whose own can differ by 2 eV. An insulator that is grown on a sheet may meet it quite differently, and its screening of the sheet's gap isn't included.", "A stack has a gap if r²SCAN gives it over 0.3 eV at its one k-point. The others are averaged in, and the mean is unsound if they are the majority.", "By our own rule, a cell is partly crystallised if its cations' strongest Bragg peak is over half a perfect crystal's. Glassy ones have 0.15 to 0.4 of it, and some lie between.", "The hybrid's gaps of these glasses can miss those of real films by about 2 eV either way. Silica's is 9.9 eV against a measured 8.9 (Afanas'ev and Stesmans, 2000).", "The quick quench leaves defects in some films, such as molecules of water, or silicon with under four anions."], "percent_of_stacks_with_a_gap": 87.5, "channel_gap_ev": 2.088, "values": {"electron_barrier_ev": 0.887, "hole_barrier_ev": 1.184, "insulator_gap_ev": 4.159, "density_g_cm3": 4.451, "optical_permittivity": 4.398}, "standard_errors_of_sampling": {"electron_barrier_ev": 0.103, "hole_barrier_ev": 0.112, "insulator_gap_ev": 0.103, "density_g_cm3": 0.036, "optical_permittivity": 0.03}, "standard_deviation_between_stacks_ev": 0.349, "with_the_glass_edges_from": {"r2scan": {"electron_barrier_ev": 0.348, "hole_barrier_ev": 0.393}, "hse06": {"electron_barrier_ev": 0.756, "hole_barrier_ev": 0.992}, "dielectric_dependent_pbe0_at_rest": {"electron_barrier_ev": 1.028, "hole_barrier_ev": 1.275}}, "partly_crystallised_but_counted_with_the_rest": {"stacks": "0 of 16", "cells_of_the_glass": "0 of 6"}, "estimate_for_four_sheets": {"how": "No such stack was calculated. Four free sheets' edges are placed by the potentials at their outermost sheet's atoms, in the monolayer's line-up. They are from a 6×6 k-mesh, which can widen the gap by about 0.1 eV.", "electron_barrier_ev": 0.895, "hole_barrier_ev": 1.724, "channel_gap_ev": 1.541}, "definitions": "The barrier for holes is the channel's valence edge less the insulator's, and that for electrons is the insulator's conduction edge less the channel's. By our own rule, the glass's valence edge passes over one filled level for every 20 anions, which in oxides usually puts it 0.2 to 0.7 eV under the highest, and with nitrogen can put it further. Its conduction edge passes over up to as many empty levels that are spread over fewer than ten atoms.", "run_times": ["r²SCAN and HSE06 on the channel in our DFT code, 2 runs (3 to 12 atoms): 8 to 30 s each on 16 vCPUs (AMD EPYC, Intel Xeon).", "melt, quench and vibrations of the glass with PET-MAD, 6 runs (122 atoms): 1,941 to 3,144 s each on 4 vCPUs (AMD EPYC).", "r²SCAN relaxation of the glass in our DFT code, 6 runs (122 atoms): 311 to 630 s each on 16 vCPUs (AMD EPYC, Intel Xeon).", "levels of the glass in our DFT code, once with HSE06 and twice with dielectric-dependent PBE0, 6 runs (122 atoms): 480 to 1,030 s each on 16 vCPUs (AMD EPYC, Intel Xeon).", "melt and quench of the film with PET-MAD, 16 runs (143 atoms): 1,013 to 3,450 s each on 4 vCPUs (AMD EPYC, Intel Xeon).", "relaxation of the sheet on the film with PET-MAD and D3, 16 runs (179 atoms): 455 to 919 s each on 4 vCPUs (AMD EPYC).", "r²SCAN+rVV10 relaxation of the stack in our DFT code, 16 runs (179 atoms): 74 to 144 s each on 16 vCPUs (AMD EPYC, Intel Xeon)."]}